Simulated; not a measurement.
{"material": "amorphous Ag₁₅Se₆₀Te₂₅", "nominal_atomic_percent": {"Ag": 15.0, "Se": 60.0, "Te": 25.0}, "how_its_cells_were_made": "The learned potential PET-MAD-S 1.6 cooled 6 melts of about 100 atoms (starting temperature 700 to 900 K) at 5.8 to 6.9 K/ps, under 1 GPa and with its pressure corrected to DFT's, to 45% of their starting temperature, and then to 300 K in a few ps. VASP, in r²SCAN+rVV10 without spin, then relaxed each glass's atoms and volume at 0 K. The melts were cooled under a load, which was chosen to bring six trial glasses near their measured densities. So fast a quench leaves more disorder than a real glass has, and the composition may really crystallise or unmix.", "cell": "Number 6 of 6. One cell's values scatter about the glass's.", "atoms_in_the_cell": {"Ag": 16, "Se": 62, "Te": 26}, "structure": {"method": "A learned potential's quench, last relaxed in r²SCAN+rVV10 by our DFT code.", "cubic_cell_side_angstrom": 14.362, "positions_angstrom": {"Ag": [[6.26, 6.3, 12.14], [14.26, 4.34, 8.13], [13.41, 10.99, 7.31], [6.88, 3.2, 6.22], [7.94, 3.45, 14.24], [5.34, 4.44, 2.72], [11.34, 11.43, 10.39], [1.81, 9.99, 9.57], [5.9, 12.96, 8.03], [2.83, 3.65, 7.51], [1.51, 5.6, 12.29], [6.44, 7.52, 5.0], [0.82, 8.94, 3.54], [10.5, 2.2, 5.13], [12.73, 7.86, 4.94], [0.61, 3.0, 1.1]], "Se": [[2.95, 5.26, 1.63], [0.6, 3.49, 10.57], [9.17, 2.43, 7.38], [7.6, 7.3, 1.0], [14.2, 8.88, 1.02], [7.07, 10.93, 6.98], [5.95, 4.37, 10.32], [3.7, 3.63, 10.5], [12.09, 5.01, 6.75], [10.56, 1.55, 1.89], [13.67, 5.88, 3.47], [10.37, 8.35, 3.13], [12.82, 6.29, 10.91], [6.11, 10.32, 3.09], [5.61, 1.76, 2.54], [13.44, 12.13, 13.13], [5.32, 8.79, 11.74], [3.92, 11.64, 9.49], [6.19, 0.96, 11.71], [12.92, 13.59, 6.43], [4.62, 10.96, 4.74], [3.59, 1.49, 8.99], [8.73, 13.77, 9.18], [3.42, 13.83, 7.17], [9.0, 12.69, 4.91], [12.34, 0.96, 7.88], [14.12, 11.63, 10.0], [8.99, 6.5, 11.93], [13.91, 4.91, 14.06], [2.5, 11.1, 3.44], [10.24, 3.97, 1.36], [1.27, 7.78, 6.04], [2.12, 13.84, 12.3], [0.64, 2.31, 6.78], [6.31, 5.45, 0.25], [1.14, 3.51, 4.83], [11.39, 10.43, 2.75], [6.43, 8.13, 9.68], [8.0, 11.96, 10.54], [7.49, 5.12, 4.22], [4.3, 6.21, 4.66], [3.39, 11.04, 1.23], [8.51, 11.54, 0.74], [7.53, 1.71, 4.16], [11.68, 0.54, 0.13], [4.51, 13.04, 0.86], [14.21, 0.23, 3.58], [7.45, 14.27, 5.73], [11.17, 11.48, 13.04], [4.38, 2.72, 5.42], [13.14, 10.53, 4.37], [6.83, 10.02, 13.18], [3.48, 7.52, 1.2], [9.58, 6.93, 14.18], [6.84, 1.08, 0.66], [9.24, 7.36, 6.81], [14.03, 12.05, 1.05], [11.42, 3.65, 12.49], [0.51, 14.27, 1.32], [3.76, 0.51, 5.09], [10.87, 10.65, 7.93], [2.84, 2.0, 0.39]], "Te": [[6.26, 5.25, 7.89], [9.64, 8.68, 10.66], [8.67, 9.08, 5.03], [6.51, 12.69, 12.56], [1.61, 10.24, 6.72], [11.57, 8.22, 7.48], [12.16, 8.62, 11.78], [11.22, 0.05, 10.1], [0.87, 13.88, 10.1], [3.47, 6.29, 7.11], [13.37, 2.0, 11.86], [14.34, 6.96, 8.93], [10.54, 4.22, 8.59], [10.0, 4.73, 3.82], [13.48, 2.79, 3.41], [9.82, 14.16, 12.88], [2.39, 7.38, 10.23], [9.14, 2.54, 11.93], [3.69, 11.75, 11.91], [6.16, 1.07, 9.17], [6.87, 12.69, 2.15], [1.73, 8.24, 13.84], [5.5, 9.03, 7.43], [12.76, 6.49, 1.21], [3.6, 4.14, 13.64], [11.24, 13.9, 4.45]]}}, "density": {"method": "The volume that VASP's r²SCAN+rVV10 gave after the learned potential's quench.", "known_error": "It was about 4% under the measured density in 32 chalcogenide glasses and films.", "g_per_cm3": 5.57}, "thermal_conductivity": {"method": "Calculated by the harmonic theory of Allen and Feldman, in r²SCAN+rVV10 without spin, by our plane-wave PAW DFT code. That relaxed the cell's atoms again at its volume, to 0.003 eV/Å, and found its force constants by perturbation theory, at 420 eV and Γ. They were interpolated to 4×4×4 wavevectors. The long-ranged forces of the Born charges are left out in this cell, where the filled and empty levels at that k-point, which may be a defect's, lie within 0.5 eV, and the levels there are smeared by 0.05 eV. A mode's diffusivity sums its couplings to the others by the heat flux, and we gave that sum's delta function a Gaussian's standard deviation of 0.29 meV, which is four spacings of the lower half of the modes. The modes have Bose–Einstein statistics, and the structure is frozen at every temperature. Anharmonicity, the long free paths of sound waves, any electrons' heat and a film's interfaces are left out.", "known_error": "It usually reads low, and it failed its check on changes. For about 35 chalcogenide glasses and films at room temperature, it gave a median of about 0.75 of the measured value, and 0.6 to 1.15 for eight in ten. Most bulk selenides read about 0.7, as did Ge₂Sb₂Te₅, the best-measured film, while one laboratory's films and two Te-rich glasses mostly read high. It followed the changes among bulk Ge–Ga–Se glasses, but among like tellurides it did worse than assuming none. Other temperatures are unchecked, and many such glasses soften or crystallise below 600 K.", "at_300_k_w_per_m_k": 0.153, "along_x_y_and_z_at_300_k_w_per_m_k": [0.15, 0.149, 0.16], "by_temperature_w_per_m_k": {"100 K": 0.144, "150 K": 0.149, "200 K": 0.151, "250 K": 0.152, "300 K": 0.153, "400 K": 0.153, "500 K": 0.154, "600 K": 0.154}}, "run_times": ["r²SCAN+rVV10 relaxation, perturbation theory and Allen–Feldman sums in our DFT code (104 atoms): 4,037 s on 16 vCPUs (AMD EPYC)."]}